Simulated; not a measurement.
{"formula": "AgMgPt2O6", "space_group": "Cmmm", "property": "electric field gradients and quadrupole couplings", "method": {"name": "r²SCAN", "program": "dft", "known_error": "In our tests on 74 crystals, none a known magnet or with a U, 83 quadrupole couplings lay typically 10% from the measured ones, but small ones can be far off, and in four salts with nearly degenerate d orbitals Fe's Mössbauer splittings were mostly 1.6 to 3 times too large."}, "notes": ["The gradients are for atoms at rest. Vzz is the tensor's principal value of largest size. A coupling is the size of eQVzz/h, for the isotope's tabulated quadrupole moment Q (Stone, IAEA, INDC(NDS)-0833, 2021). A site's number counts its element's sites in the structure's order.", "Spin–orbit coupling is left out, which can move the gradients at and beside Pt. In our tests it moved some heavy elements' by next to nothing, and Bi's in Bi₂Se₃ by over half.", "The gradients are those of the magnetic state, whose order, uneven filling of the orbitals or slight distortion can give a site a gradient or an asymmetry that the structure's symmetry forbids. Where it makes a site's atoms differ, the largest is given. An NQR line leaves out the hyperfine field of that order, which would split it.", "The remaining notes are on the crystal's structure and ground state.", "r²SCAN can choose the wrong magnetic order, or give one to a crystal that really has none."], "caution": "Some of these results are doubtful; see the notes after them.", "structure": {"cell": {"a": 7.218, "b": 10.057, "c": 3.171}, "sites": [["Ag", "2a", 0, 0, 0], ["Mg", "2b", 0.5, 0, 0], ["Pt", "4f", 0.25, 0.25, 0.5], ["O", "4j", 0, 0.3477, 0.5], ["O", "8p", 0.2221, 0.1292, 0]], "relaxed_in": "r²SCAN", "starting_structure": "a calculated one, made by putting other elements into a structure from the Materials Project or the Crystallography Open Database and relaxing it with the learned potential PET-OMat"}, "values": {"sites": {"Ag": {"Vzz_1e21_V_per_m2": 18.3, "asymmetry": 0.31}, "Mg": {"Vzz_1e21_V_per_m2": 1.55, "asymmetry": 0.87, "Vzz_axis": "along a", "isotope": "25Mg", "quadrupole_coupling_size_MHz": 7.47, "highest_NQR_line_MHz": 2.02}, "Pt": {"Vzz_1e21_V_per_m2": null}, "O1": {"Vzz_1e21_V_per_m2": -14.9, "asymmetry": 0.58, "isotope": "17O", "quadrupole_coupling_size_MHz": 9.24, "highest_NQR_line_MHz": 2.62}, "O2": {"Vzz_1e21_V_per_m2": -10.8, "asymmetry": 0.45, "isotope": "17O", "quadrupole_coupling_size_MHz": 6.7, "highest_NQR_line_MHz": 1.94}}}, "ground_state": {"method": "r²SCAN", "program": "dft", "energy_above_hull_meV_per_atom": 40, "magnetic_order": "antiferromagnetic"}, "notes_on_the_results": {"notes": ["In 10²¹ V/m², Vzz comes out as +8.35 (asymmetry 0.07) at Pt. That isn't given as a value, since it's what is left of large parts that cancel, on which our codes have disagreed.", "Where the asymmetry is near 1, Vzz's sign and axis say little.", "The remaining notes are on the crystal's structure and ground state.", "Without a U, the gap in r²SCAN of a compound with moments on an open d shell can be several times too narrow."]}, "run_times": {"this_property": ["r²SCAN single point with electric field gradients (20 atoms, 180 k-points, spin-polarised): 24 s on 16 vCPUs (AMD EPYC)."]}}